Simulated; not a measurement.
{"formula": "Si", "space_group": "Fd-3m", "property": "point defect", "of": {"defect": "interstitial P"}, "method": {"name": "r²SCAN supercell at one k-point, searched from several starting structures in PBEsol, corrected for its size, and set against HSE06's band edges, with the energies from a larger supercell of 256 atoms", "program": "VASP 6.6.1, with our DFT code for the band edges and the permittivity, and pydefect 0.10.1 for the correction", "known_error": "This sort of defect wasn't checked systematically, but donors' levels deeper than 0.1 eV were 0.4 eV from measured ones on average, and anion vacancies' 0.6 eV; formation energies were 0.5 eV off for Schottky and Frenkel pairs, nearly all in halides, and a like calculation of neutral oxygen vacancies was 0.8 eV off; those tests had no larger supercell. None of our checks against measurement used the larger supercell that is used here, or its k-point."}, "caution": "Some of these results are doubtful; see the notes after them.", "values": {"host_band_gap_eV": 1.15, "stable_charges": null, "transition_levels": [{"charges": "+1/0", "above_valence_band_eV": null, "below_conduction_band_eV": null}, {"charges": "0/-1", "above_valence_band_eV": null, "below_conduction_band_eV": null}], "formation_energy_with_fermi_level_at_valence_band_top_eV": {"+1": 3.08, "0": 3.67, "-1": 4.37}, "formation_energy_with_fermi_level_in_mid_gap_eV": 3.65, "growth_for_these_energies": {"favours_the_defect": "most", "chemical_potentials_from_elements_at_0_K_eV": {"P": -0.36}, "in_equilibrium_with": ["solid SiP from the Materials Project"]}, "unpaired_electrons": {"+1": 0, "0": 1, "-1": 0}}, "structure": {"origin_choice": 2, "cell": {"a": 5.444}, "sites": [["Si", "8a", 0.125, 0.125, 0.125]], "relaxed_in": "r²SCAN", "starting_structure": "a measured one from the Crystallography Open Database"}, "ground_state": {"method": "r²SCAN", "program": "our DFT code", "energy_above_hull_meV_per_atom": 0, "magnetic_order": "none"}, "notes_on_the_results": {"notes": ["Charges from +1 to −3 were calculated, in a supercell of 54 atoms whose images lie 11.5 Å apart. There, at one mean-value k-point, away from Γ, VASP relaxed 19 defect structures with PBEsol, and then, with r²SCAN, the best at each charge that the defect held. A relaxation stops, often at its first step in the second functional, once it is predicted to gain under 4 meV more in the first or 8 meV in the second, and that gain is counted. One that runs out of steps may have up to 50 meV left. The size correction (after Kumagai and Oba) uses a static permittivity of 11.7.", "Aligned by the mean electrostatic potential, HSE06's valence-band top lies 0.27 eV below r²SCAN's, and its conduction-band bottom 0.09 eV above r²SCAN's, whose gap is 0.79 eV with the supercell's settings. Unless it is said below, a deep level stays put while those edges move, so its depth changes by that edge's shift.", "With r²SCAN, VASP also relaxed the states that come within 1 eV of being stable in a larger supercell, of 256 atoms whose images lie 18.9 Å apart, and corrected them likewise. That changed their energies by +0.13 eV at +1, +0.13 eV at 0 and −0.06 eV at −1. That cell is body-centred cubic, and its one k-point, the zone's corner P, at (¼, ¼, ¼), keeps the whole symmetry of a tetrahedral site. The first cell's k-point doesn't, and so it splits degenerate levels, and can lower a defect's energy and distort it falsely. So a distortion that is described here may be partly or wholly false. The results include those changes, while the structures and the energy of any state that wasn't run there are the first cell's. Counting from the valence-band top, the first cell alone gave (+1/0) at 0.59 eV; (0/−1) at 0.89 eV. Not all of that is settled. A still larger cell might move (0/−1) and the formation energy by up to as much again, either way.", "The structure changes from the first supercell to the larger, by about 0.3 Å at a charge of 0 and 0.5 Å at a charge of −1. So the energy at such a charge is that of the new form, while any structure that is described for it is the first cell's, which a larger crystal may not have.", "At a charge of −1, it has 3 Si at 2.12 to 2.57 Å, and one Si atom has moved 0.8 Å away from it. At a charge of 0, with one unpaired electron and 53% of the atoms' spin on one P, it has 2 Si at 2.16 to 2.22 Å, and one Si atom has moved 0.8 Å away from it. At a charge of +1, it has 6 Si at 2.34 to 2.37 Å.", "From its element at 0 K, whatever else that would form, it costs 0.36 eV less.", "No figures are given for its capture of a hole at a charge of 0, since the atoms' relaxation between the two charges was calculated only in the first supercell, whose k-point can distort them falsely.", "This method gives each carrier all of its band edge's move from r²SCAN to HSE06, or none of it, though a carrier may really take a part. Carriers that several atoms near the defect share, or that spread widely only in the larger supercell, are given none, which may leave the calculated state too low at a charge of 0. Carriers in a wide orbital are given all of it, which raises the calculated state by 0.3 eV at a charge of −2 and 0.3 eV at −3, and may be too much. So the energy at a charge of −2 or −3 turns on that, and isn't settled. That leaves the list of stable charges and the levels (+1/0) and (0/−1) unsettled.", "These numbers aren't settled, and are only for information. The charges that came out stable are +1, 0 and −1. With the Fermi level at the valence-band top, the formation energy came out at 7.17 eV at a charge of −2 and 9.22 eV at −3. Counted from the valence-band top, the runs put the level (+1/0) at 0.59 eV and the level (0/−1) at 0.70 eV.", "The charge 0 is stable by only 0.05 eV, which is within this method's error, so it may not be stable at all. Each charge's spin was chosen at a k-point that splits degenerate levels, and in PBEsol unless another came close there, so a higher one may be the true one. Only its likeliest places were calculated, so a lower one may have been missed. Only the nearest neighbours are listed, so longer bonds may be left out.", "The remaining notes are on the crystal's structure and ground state.", "At its size, the gap in r²SCAN is typically 20 to 40% too narrow, by our tests, and can be under half the real one."]}, "run_times": {"this_property": ["Our DFT code, r²SCAN single point (2 atoms, 6×6×6 k-mesh): 5 s on 4 vCPUs (Intel Xeon).", "Our DFT code, HSE06 single point with band energies (2 atoms, 7×7×7 k-mesh, bands at 3 k-points): 4 s on 16 vCPUs (Intel Xeon).", "Our DFT code, r²SCAN single point with band energies (2 atoms, 432 k-points, bands at 4 k-points): 5 s on 4 vCPUs (Intel Xeon).", "Our DFT code, r²SCAN DFPT Γ-point phonons, permittivity and Born charges with their ground state (2 atoms, 7×7×7 k-mesh, 12×12×12 k-mesh for the density and further k-points of its own for the field's response): 14 s on 4 vCPUs (Intel Xeon).", "pydefect, finite-size charge corrections, 27 runs: 1 to 4 s each on 4 vCPUs (AMD EPYC), summing to 61 s.", "Its runs, timed or not, include those on the perfect crystal, and any on an element, but not those behind its hull of competing phases."]}}